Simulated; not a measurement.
{"formula": "Ta(O2)F5", "space_group": "Imm2", "property": "a calculation that gave no result", "of": {"calculation": "magnetocrystalline anisotropy", "settings": {"functional": "r2SCAN", "self-consistent": false}}, "method": {"name": "magnetocrystalline anisotropy, for the crystal as relaxed in r²SCAN+rVV10", "program": "dft"}, "notes": ["The remaining notes are on the crystal's structure and ground state.", "Where the moments lie on non-metals, the gap in r²SCAN+rVV10 can be far narrower than a hybrid functional's.", "With spin–orbit coupling a gap in r²SCAN+rVV10 is usually too narrow, so it needn't be nearer the real one than the gap without.", "r²SCAN+rVV10 can choose the wrong magnetic order, or give one to a crystal that really has none."], "structure": {"cell": {"a": 7.182, "b": 8.109, "c": 4.161}, "sites": [["Ta", "2a", 0, 0, 0], ["O", "2b", 0, 0.5, 0.0854], ["O", "2b", 0, 0.5, 0.7954], ["F", "2a", 0, 0, 0.4587], ["F", "8e", 0.1803, 0.1599, 0.9228]], "relaxed_in": "r²SCAN+rVV10", "starting_structure": "a calculated one from the Alexandria database"}, "ground_state": {"method": "r²SCAN+rVV10", "program": "dft", "energy_above_hull_meV_per_atom": 80, "magnetic_order": "antiferromagnetic"}, "notes_on_the_results": {"notes": ["The anisotropy is not settled, since second variation couldn't be solved, and self-consistent runs alone aren't made for an order of so low a symmetry. The finest k-mesh has 45 points, with a smearing of 0.05 eV."]}, "run_times": {"this_calculation": ["r²SCAN single point with force-theorem magnetic anisotropy, stopped by an error (16 atoms, 45 k-points, spin-polarised): 32 s on 16 vCPUs (AMD EPYC).", "r²SCAN single point (16 atoms, 45 k-points, spin-polarised): 17 s on 4 vCPUs (AMD EPYC).", "pymatgen, Ewald sums of magnetic dipoles: 1 s on 4 vCPUs (AMD EPYC).", "Together these used 9.7 vCPU-minutes."]}}